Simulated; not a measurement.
{"formula": "BeB2H6", "space_group": "Ibam", "property": "electric field gradients and quadrupole couplings", "method": {"name": "r²SCAN+rVV10", "program": "dft", "known_error": "In our tests on 74 crystals, 83 quadrupole couplings of various elements lay typically 10% from the measured ones, and within 25% four times in five, though small ones can be far off."}, "notes": ["The gradients are for atoms at rest. Vzz is the tensor's principal value of largest size. A coupling is the size of eQVzz/h, for the isotope's tabulated quadrupole moment Q (Stone, IAEA, INDC(NDS)-0833, 2021). A site's number counts its element's sites in the structure's order.", "Our tests had no ²H.", "The remaining notes are on the crystal's structure and ground state.", "The gap in r²SCAN+rVV10 is typically 20 to 30% too narrow, by our tests."], "caution": "Some of these results are doubtful; see the notes after them.", "values": {"sites": {"Be": {"Vzz_1e21_V_per_m2": -0.68, "asymmetry": 0.14, "isotope": "9Be", "quadrupole_coupling_size_MHz": 0.874, "highest_NQR_line_MHz": 0.438}, "B": {"Vzz_1e21_V_per_m2": 0.7, "asymmetry": 1.0, "isotope": "11B", "quadrupole_coupling_size_MHz": 0.691, "highest_NQR_line_MHz": 0.399}, "H1": {"Vzz_1e21_V_per_m2": 1.88, "asymmetry": 0.04, "isotope": "2H", "quadrupole_coupling_size_MHz": 0.13, "highest_NQR_line_MHz": 0.099}, "H2": {"Vzz_1e21_V_per_m2": 1.59, "asymmetry": 0.31, "isotope": "2H", "quadrupole_coupling_size_MHz": 0.11, "highest_NQR_line_MHz": 0.091}}}, "structure": {"cell": {"a": 4.299, "b": 10.47, "c": 6.68}, "sites": [["Be", "4a", 0, 0, 0.25], ["B", "8j", 0.0873, 0.0792, 0], ["H", "8j", 0.096, 0.834, 0], ["H", "16k", 0.2308, 0.4099, 0.3586]], "relaxed_in": "r²SCAN+rVV10", "starting_structure": "a calculated one from the Alexandria database"}, "ground_state": {"method": "r²SCAN+rVV10", "program": "dft", "energy_above_hull_meV_per_atom": 41, "magnetic_order": "none"}, "notes_on_the_results": {"notes": ["By Löwdin's projections, B's p orbital along the axis of Vzz holds 0.89 electrons, and the two across it 0.93 each on average. These counts move charge from anions to cations, so they compare only between sites with like neighbours, and to about 0.03 electron. In our tests an imbalance of under 0.2 electron followed the gradient poorly.", "Where the asymmetry is near 1, Vzz's sign and axis say little.", "The remaining notes are on the crystal's structure and ground state.", "The crystal's relaxation moved far from the starting structure.", "The crystal's relaxation began in space group C2/c with 18 atoms in the primitive cell, and ended within 0.03 Å of the higher symmetry of space group Ibam."]}, "run_times": {"this_property": ["r²SCAN+rVV10 single point with electric field gradients (18 atoms, 288 k-points): 4 s on 16 vCPUs (Intel Xeon).", "r²SCAN+rVV10 single point (18 atoms, 288 k-points): 4 s on 16 vCPUs (AMD EPYC).", "Together these used 2.1 vCPU-minutes."]}}